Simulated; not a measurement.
{"formula": "Ba2CaTe3", "space_group": "P-3m1", "property": "point defect", "of": {"defect": "interstitial Ba"}, "method": {"name": "r²SCAN+rVV10 supercell at one k-point, searched from several starting structures in PBEsol, corrected for its size, and set against HSE06's band edges", "program": "VASP 6.6.1, with our DFT code for the band edges and the permittivity, and pydefect 0.10.1 for the correction"}, "notes": ["Charges from +2 to −2 were calculated, in a supercell of 48 atoms whose images lie 9.6 Å apart. There, at one mean-value k-point, away from Γ, VASP relaxed twelve defect structures with PBEsol, and then, with r²SCAN+rVV10, the best at each charge that the defect held. A relaxation stops, often at its first step in the second functional, once it is predicted to gain under 4 meV more in the first or 8 meV in the second, and that gain is counted. One that runs out of steps may have up to 50 meV left. The size correction (after Kumagai and Oba) uses a static permittivity of 11.4 to 11.5 by axis.", "Each charge's spin was chosen at a k-point that splits degenerate levels, and in PBEsol unless another came close there, so a higher one may be the true one. Only its likeliest places were calculated, so a lower one may have been missed. Only the nearest neighbours are listed, so longer bonds may be left out.", "The remaining notes are on the crystal's structure and ground state.", "The gap in r²SCAN+rVV10 is typically 20 to 30% too narrow, by our tests.", "With spin–orbit coupling a gap in r²SCAN+rVV10 is usually too narrow, so it needn't be nearer the real one than the gap without."], "caution": "Some of these results are doubtful; see the notes after them.", "structure": {"cell": {"a": 4.797, "c": 11.804}, "sites": [["Ba", "2d", "1/3", "2/3", 0.3227], ["Ca", "1a", 0, 0, 0], ["Te", "1b", 0, 0, 0.5], ["Te", "2d", "1/3", "2/3", 0.8551]], "relaxed_in": "r²SCAN+rVV10", "starting_structure": "a calculated one from the Open Quantum Materials Database"}, "values": {"host_band_gap_eV": 2.18, "stable_charges": null, "transition_levels": [{"charges": "+2/+1", "above_valence_band_eV": null, "below_conduction_band_eV": null}, {"charges": "+1/0", "above_valence_band_eV": null, "below_conduction_band_eV": null}], "formation_energy_with_fermi_level_at_valence_band_top_eV": {"+2": -0.22, "+1": null, "0": 3.44}, "formation_energy_with_fermi_level_in_mid_gap_eV": null, "growth_for_these_energies": {"favours_the_defect": "most", "chemical_potentials_from_elements_at_0_K_eV": {"Ba": -0.37}, "in_equilibrium_with": ["the phases into which the crystal would decompose, in its place", "elemental Ca", "solid BaTe from the Materials Project", "solid CaTe from the Materials Project"]}, "opposite_growth": {"chemical_potentials_from_elements_at_0_K_eV": {"Ba": -4.16}, "in_equilibrium_with": ["the phases into which the crystal would decompose, in its place", "solid BaTe from the Materials Project", "solid BaTe₂ from the Materials Project"], "adds_to_formation_energy_eV": 3.78}, "unpaired_electrons": {"+2": 0, "+1": 1, "0": null}}, "ground_state": {"method": "r²SCAN+rVV10", "program": "our DFT code", "energy_above_hull_meV_per_atom": 24, "magnetic_order": "none"}, "notes_on_the_results": {"notes": ["Aligned by the mean electrostatic potential, HSE06's valence-band top lies 0.25 eV below r²SCAN+rVV10's, and its conduction-band bottom 0.19 eV above r²SCAN+rVV10's, whose gap is 1.73 eV with the supercell's settings. These values leave out spin–orbit coupling, which narrows the ground state's gap by 0.24 eV. Unless it is said below, a deep level stays put while those edges move, so its depth changes by that edge's shift.", "The charges' crossing (+2/0) lies 1.83 eV above the valence-band top.", "At a charge of +2, it has 4 Te at 3.10 to 3.28 Å and 4 Ba at 3.39 to 3.52 Å. At a charge of 0, it has 4 Te at 3.14 to 3.30 Å and 4 Ba at 3.29 to 3.41 Å. At a charge of −1, with one unpaired electron and 60% of the atoms' spin on four Ba, it has 4 Te at 3.15 to 3.30 Å and 4 Ba at 3.27 to 3.38 Å. At a charge of +1 the defect has the localised electron. 26% of its orbital is on one Ba, with 32% in all on three more Ba nearby. The first Ba's 4 bonds to Te, of 3.10 to 3.28 Å, lengthen by 0.03 Å.", "These energies put the crystal 24 meV per atom above its competing phases of other formulas, which is within the functional's error, so it is taken as level with them, which narrows the chemical potentials' range or fixes them. From its element at 0 K, whatever else that would form, it costs 0.37 eV less.", "The following capture's numbers are only for information, and aren't settled, since the energy of one of its two charges isn't. At a charge of +1 the defect can capture a hole from the valence-band top, which frees 1.67 eV. The atoms then move, by 3.5 amu^½ Å in mass-weighted distance, and give 0.23 eV to phonons, so the emission peaks at 1.44 eV. Of that relaxation, 0.06 eV is the correction for the cell's size, mostly for the ions' polarisation beyond it. The motion and its forces are only those within the cell. By the forces that set off that motion, the phonons' mean energy is 18 meV, and so the Huang–Rhys factor is 13. That makes the band 0.15 eV wide at half its height in the cold, and 0.26 eV at 300 K. The two states' parabolas cross 2.3 eV up, which is the classical barrier to capture without light. Any error in HSE06's gap passes into these energies.", "The spin isn't settled, since with two unpaired electrons the charge of 0 lies only about 0.03 eV higher than with none; and with three unpaired electrons the charge of −1 lies only about 0.11 eV higher than with one. At a charge of −1 the defect has more electrons than its kind usually holds. The extra electrons may be trapped on the host's atoms beside it, and no run shows whether they would be lower if trapped far away.", "At a charge of +1 the electron is loosely trapped. In our tests such ones came out up to 1.1 eV deeper than in HSE06, so that charge's energy and levels aren't settled. A charge more negative than 0 would be unusual for this defect, and isn't counted. That charge may be the lowest in mid-gap, so the energy there isn't settled. Whether a charge more negative than 0 is stable isn't known, since that turns on an energy that this method can't give.", "These numbers aren't settled, and are only for information. The charges that came out stable are +2, +1, 0 and −1. With the Fermi level at the valence-band top, the formation energy came out at 1.45 eV at a charge of +1, 5.59 eV at −1 and 8.12 eV at −2. A localised carrier's energy is from an orbital of the distorted cell without it, and moves with its band edge from r²SCAN to HSE06. Counted from the valence-band top, the runs put the level (+2/+1) at 1.67 eV, the level (+1/0) at 1.99 eV and the level (0/−1) at 2.15 eV. In mid-gap the formation energy came out at 1.96 eV.", "With the Fermi level less than 0.11 eV above the valence-band top its energy is below zero, so it would form until it had pushed the Fermi level back."], "on_the_method": {"known_error": "This sort of defect wasn't checked systematically, but donors' levels deeper than 0.1 eV were 0.4 eV from measured ones on average, and anion vacancies' 0.6 eV; formation energies were 0.5 eV off for Schottky and Frenkel pairs, nearly all in halides, and a like calculation of neutral oxygen vacancies was 0.8 eV off."}}, "run_times": {"this_property": ["Our DFT code, r²SCAN single point, 2 runs (6 atoms): 6 s (50 k-points) and 13 s (243 k-points) on 4 vCPUs (AMD EPYC).", "Our DFT code, r²SCAN single point with band energies, 2 runs (6 atoms, 50 k-points): 10 s (bands at 20 k-points) and 15 s (bands at 52 k-points) on 4 vCPUs (AMD EPYC).", "Our DFT code, HSE06 single point with band energies (6 atoms, 50 k-points, bands at 1 k-point): 29 s on 16 vCPUs (AMD EPYC).", "Our DFT code, r²SCAN single point with band energies (6 atoms, 72 k-points, bands at 4 k-points): 6 s on 4 vCPUs (AMD EPYC).", "Our DFT code, r²SCAN DFPT Γ-point phonons, permittivity and Born charges with their ground state (6 atoms, 72 k-points, further k-points of its own for the field's response): 21 s on 16 vCPUs (AMD EPYC).", "pydefect, finite-size charge corrections, 20 runs: 2 to 6 s each on 4 vCPUs (AMD EPYC), summing to 62 s.", "Its runs, timed or not, include those on the perfect crystal, and any on an element, but not those behind its hull of competing phases."]}}